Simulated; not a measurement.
{"formula": "La2Mg5Zn12", "space_group": "R-3m", "property": "orbital make-up of the electronic states", "method": {"name": "r²SCAN, with Löwdin's projections of the states", "program": "our DFT code", "known_error": "In our tests on 61 crystals, our DFT code and VASP agreed within 0.05 eV on a centre and 1 point on a share nine times in ten, but another choice of orbitals often changes a share by 10 to 60% of itself, and typically moves a centre by 0.1 eV, or by 0.3 for an early metal's d and 0.7 for a metal's p."}, "notes": ["Our DFT code projects the states on free atoms' orbitals, made orthogonal by Löwdin's method, and our own script averages over energy, so counts and shares are approximate.", "A shell's centre is the mean energy of the middle 80% of its filled states, over all its element's atoms, and its marks are the means around their 10% and 90% points. Its count includes its share of the bonds, so a formally empty shell has one too.", "In our tests against measurement (in arXiv:1505.05245 and arXiv:2007.11150), r²SCAN put the d states of Zn and Cd 1.6 to 3.2 eV too high.", "Energies are from the Fermi level, and states are counted down to −12 eV, or −17 for La 5d and Zn 3d. A shell may have gaps between its marks, so its centre is a mean and needn't be a level. Weight in a distant band can pull a mark far out, and the centre too.", "Densities of states are of both spins, and are converged to about 5%, except beside narrow peaks and in dips. Those at the Fermi level are averaged over about 0.1 eV, so beside a steep edge they take in its tail.", "The d shell of La is wide enough to take in part of the neighbours' states, so its weight in the filled states and at the Fermi level can be too high.", "The f shell of La is empty in the free atom, so its count is mixed in from other states, and its weight in the filled states and at the Fermi level depends much on the projection."], "caution": "Some of these results are doubtful; see the notes after them.", "structure": {"cell": {"a": 9.309, "c": 13.789}, "sites": [["La", "6c", 0, 0, 0.3431], ["Mg", "6c", 0, 0, 0.0998], ["Mg", "9d", 0.5, 0, 0.5], ["Zn", "18f", 0.2891, 0, 0], ["Zn", "18h", 0.16, 0.84, 0.4863]], "relaxed_in": "r²SCAN", "starting_structure": "a calculated one from the Alexandria database"}, "values": {"filled_shells": {"La 5d": {"electrons_per_atom": 3.2, "centre_eV": -1.8, "lower_mark_eV": -5.6, "upper_mark_eV": -0.3}, "La 4f": {"electrons_per_atom": 0.2, "centre_eV": -1.27, "lower_mark_eV": -4.8, "upper_mark_eV": -0.1}, "Zn 3d": {"electrons_per_atom": 10.0, "centre_eV": -7.47, "lower_mark_eV": -7.9, "upper_mark_eV": -7.1}}, "states_at_the_fermi_level_per_eV_per_atom": 0.29, "mean_states_per_eV_per_atom_in_ranges_from_the_fermi_level": {"−1.5 to 0 eV": 0.41, "−0.3 to 0 eV": 0.32, "0 to 0.3 eV": 0.24, "0 to 1.5 eV": 0.3}, "shares_at_the_fermi_level_percent": {"La 5d": 30, "La 4f": 4, "Zn 3d": 1, "the rest": 65}, "states_at_the_fermi_level_per_eV_per_atom_of_its_element": {"La 5d": 0.82, "La 4f": 0.1, "Zn 3d": 0.005}}, "ground_state": {"method": "r²SCAN", "program": "our DFT code", "energy_above_hull_meV_per_atom": 32, "magnetic_order": "none"}, "notes_on_the_results": {"notes": ["Within 1.5 eV of the Fermi level the density of states, per eV and atom and averaged over about 0.1 eV, is highest (0.53) at −1.00 eV. It stays above half of that from −2.48 to +0.08 eV, which reaches beyond those 1.5 eV. Within 1.5 eV of the Fermi level it is lowest (0.23) at +0.20 eV.", "The rest of the states lies in shells that aren't named, such as most elements' outer s, or in no orbital, as between the atoms. At the Fermi level it is so large that the named shells are a poor description. Most metals' empty p shells aren't projected on, so their neighbours' counts and shares take in part of that weight."]}, "run_times": {"this_property": ["Our DFT code, r²SCAN single point with density of states (19 atoms, 5×5×5 k-mesh, 10×10×10 k-mesh for the density of states): 37 s on 16 vCPUs (AMD EPYC)."]}}